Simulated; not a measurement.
{"step": "PH* → H* + P*", "face": "Ru(0001)", "about": "Part of a network of reactions for the thermal atomic layer deposition of Ru on itself. The slab was cut from the crystal at rev-vdW-DF2's lattice (a = 2.711, c = 4.276 Å), and is 6.4 Å thick, with its lowest 50% of atoms held. In rev-vdW-DF2's tests of this slab with Cl, CO and an adatom, a finer k-mesh than the energies' moved an energy of adsorption by up to 0.01 eV (0.5%), a wider cell (where the site was the same) by 0.01 eV (0.6%), and more held layers by 0.07 eV (3.3%), where the percentages are of those energies' mean size.", "method": "Plane-wave PAW DFT in our DFT code. rev-vdW-DF2 made the structures and vibrations, from starts that learned potentials proposed, and r²SCAN+rVV10, optB88-vdW and RPBE are single points on those structures. optB88-vdW is close kin to rev-vdW-DF2, so their agreement shows little, and RPBE has no dispersion, so it binds large fragments too weakly. A star marks what is adsorbed. Each fragment is alone in its cell on a clean face, where a film that grows is crowded and rough. Energies are electronic, with no zero-point energy unless they say so. The slab is Ru64, with its lowest 32 atoms held, in a cell of 1.02 nm² by 22.5 Å, with a dipole correction. Its k-mesh is 2×2 shifted for structures and 3×3 shifted for energies, which are extrapolated from a Gaussian smearing of 0.2 eV. Each energy had a search for lower electronic states. rev-vdW-DF2's also tested for a magnet, and the other methods have spin only where it found one. Wavenumbers are with the slab held still, so by the reduced mass the stretch of a bond to one of its atoms is too low, by up to about half where that atom is much the lighter. Reactants and products are each at their lowest found, and apart, from runs that aren't among those timed here. Atoms count as bonded within 1.22 times the sum of their covalent radii plus 0.1 Å, and hollows of different stacking aren't told apart.", "search": "The learned potential PET-MAD began 18 scans and 40 guesses with the bonds half made, and refined the lowest, which it also tried at 24 other places. Another learned potential climbed from 32 copies of the lowest tops. DFT tried 2 of the lowest paths, and a lower one may exist. Moves between sites and conformers are taken to be faster than the step. One calculator jumped between all these structures, which is the likely cause of any warning on its trajectory's energy.", "known_errors": ["Against 15 barriers of small molecules on Ru, Rh, Ir and NiAl, derived from measurements (three are those of functionals that match molecular beams, one of them RPBE), the mean absolute error was 0.41 eV (46% of the mean size) in rev-vdW-DF2, 0.50 (55%) in r²SCAN+rVV10, 0.35 (39%) in optB88-vdW and 0.16 (18%) in RPBE. On average rev-vdW-DF2 put the 7 from the gas 0.56 eV (77%) too low, the 5 splittings on the surface 0.29 eV (31%) too low and the 3 recombinations 0.28 eV (22%) too high. In rev-vdW-DF2, 29 differences between them of over 0.2 eV (0.87 on average) were 58% off, and 86% had the right sign. So rev-vdW-DF2 missed our pass mark (0.2 eV and 25%, with differences under 50% off and 85% right in sign). RPBE met it. Trends between faces are barely tested. No measured case had a halogen, a precursor or a large ligand, or was on Mo or a silicide.", "A random 162 steps were searched again on PET-MAD alone, about three times as hard and from another seed. In rev-vdW-DF2 its top was over 0.1 eV lower (about 14% of a typical barrier) in 24, and that much higher in 11. Only 10 of the lower ones were converged saddles that lead to the products, and those were at most 0.5 eV lower.", "As a test of the program alone, VASP made r²SCAN+rVV10 single points on the same structures for 1099 steps of smaller fragments without spin. Its barriers differed from our DFT code's by a mean 0.004 eV (0.6% of their mean size), and by at most 0.03."], "outcome": "The top is a saddle that was converged on DFT's forces, with a negative curvature along its mode. DFT relaxations from its two sides gave the structures before and after it. Those could stop at 0.05 eV/Å, so either may be a shelf and no true minimum.", "top_above_the_reactants_eV": {"rev-vdW-DF2": 0.12, "r²SCAN+rVV10": 0.19, "optB88-vdW": 0.14, "RPBE": 0.14, "range": "0.07 eV, 47% of their mean size (0.07 eV without RPBE)"}, "reaction_energy_eV": {"rev-vdW-DF2": -0.6, "r²SCAN+rVV10": -0.63, "optB88-vdW": -0.57, "RPBE": -0.51, "range": "0.12 eV, 21% of their mean size (0.06 eV without RPBE)", "signs": "agree"}, "rates": {"about": "By transition-state theory, at kT/h over the highest in free energy of the top and the two sides, with no tunnelling, diffusion or count of equivalent paths. Where two fragments meet, a constant is per site, and is to be multiplied by both coverages. The adsorbate's atoms vibrate harmonically on a rigid slab, with imaginary modes and those under 50 cm⁻¹ raised to that, which understates the entropy of what is loosely bound.", "°C": [200, 300, 400], "forward": {"rev-vdW-DF2_zero_point_change_to_the_top_eV": -0.08, "rev-vdW-DF2_prefactor_over_the_top_at_300_°C_per_s": "1.3e+13", "log10_rate_constant_per_s": {"rev-vdW-DF2": [12.5, 12.7, 12.8], "r²SCAN+rVV10": [11.9, 12.1, 12.3], "optB88-vdW": [12.4, 12.6, 12.7], "RPBE": [12.3, 12.5, 12.7], "range": [0.6, 0.6, 0.5], "range_without_RPBE": [0.6, 0.6, 0.5]}}, "backward": {"rev-vdW-DF2_zero_point_change_to_the_top_eV": -0.04, "rev-vdW-DF2_prefactor_over_the_top_at_300_°C_per_s": "1.8e+13", "log10_rate_constant_per_s": {"rev-vdW-DF2": [5.9, 7.3, 8.2], "r²SCAN+rVV10": [4.9, 6.4, 7.5], "optB88-vdW": [6.1, 7.4, 8.3], "RPBE": [6.7, 7.9, 8.8], "range": [1.8, 1.5, 1.3], "range_without_RPBE": [1.2, 1.0, 0.8]}}}, "in_rev-vdW-DF2": {"apart": {"PH*": "P to 3 Ru", "H*": "H to 3 Ru", "P*": "P to 3 Ru"}, "along_the_path": {"before": {"eV_against_the_top_on_the_structures_mesh": -0.02, "parting_P1–H2_Å": 1.66, "bonded": "P to 3 Ru; H to 1 Ru"}, "top": {"eV_against_the_top_on_the_structures_mesh": 0.0, "parting_P1–H2_Å": 1.91, "bonded": "P to 3 Ru; H to 1 Ru"}, "after": {"eV_against_the_top_on_the_structures_mesh": -0.39, "parting_P1–H2_Å": 3.27, "bonded": "P to 3 Ru; H to 3 Ru"}}, "at_the_top": {"bonds_to_the_slab_Å": {"P1–Ru(s)": [2.32, 2.32, 2.41], "H2–Ru(s)": [1.68]}, "bader_charge_e": -0.16, "bader_charges_e": {"P1": -0.03, "H2": -0.13}, "work_function_eV": {"clean": 5.3, "with_it": 5.31}, "d_band_centre_of_the_bonded_atoms_when_clean_eV": -1.46, "largest_move_of_a_slab_atom_Å": 0.08, "wavenumbers_cm-1": "412i 191 206 315 357 1690", "structure_Å": "P1 0.00 0.00 1.81; H2 -1.65 0.95 1.74; Ru(s) -0.09 -1.53 0.06; Ru(s) -1.45 0.84 0.07; Ru(s) 1.28 0.84 0.06"}}, "run_times": ["a search for a fragment's poses with the learned potential PET-MAD (66 atoms): 96 s on 16 vCPUs (AMD EPYC).", "a search for a step's saddles with the learned potential PET-MAD (66 atoms): 388 s on 16 vCPUs (AMD EPYC).", "rev-vdW-DF2 search for a saddle and its ends in our DFT code, with the learned potential PET-MAD choosing the steps (66 atoms): 481 s on 16 vCPUs (AMD EPYC).", "rev-vdW-DF2 relaxation of a slab in our DFT code (64 atoms): 29 s on 16 vCPUs (AMD EPYC).", "rev-vdW-DF2 single point on a slab in our DFT code, with a search for lower electronic states, 3 runs (64 to 66 atoms): 16 to 447 s each on 16 vCPUs (AMD EPYC).", "r²SCAN+rVV10 single point on a slab in our DFT code, with a search for lower electronic states, 2 runs (64 to 66 atoms): 130 to 158 s each on 16 vCPUs (AMD EPYC).", "optB88-vdW single point on a slab in our DFT code, with a search for lower electronic states, 2 runs (64 to 66 atoms): 30 to 32 s each on 16 vCPUs (AMD EPYC).", "RPBE single point on a slab in our DFT code, with a search for lower electronic states, 2 runs (64 to 66 atoms): 24 to 40 s each on 16 vCPUs (AMD EPYC).", "searches for saddles and their ends with a learned potential, and not DFT (66 atoms): 12 s on one shared H100.", "rev-vdW-DF2 force constants of an adsorbate by finite differences in our DFT code (66 atoms): 146 s on 16 vCPUs (AMD EPYC)."]}